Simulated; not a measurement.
{"formula": "Zr2VFe5B2", "space_group": "P4/mbm", "property": "electric field gradients and quadrupole couplings", "method": {"name": "r²SCAN", "program": "dft", "known_error": "In our tests on 74 crystals, none a known magnet or with a U, 83 quadrupole couplings lay typically 10% from the measured ones, but small ones can be far off, and in four salts with nearly degenerate d orbitals Fe's Mössbauer splittings were mostly 1.6 to 3 times too large."}, "notes": ["The gradients are for atoms at rest. Vzz is the tensor's principal value of largest size. A coupling is the size of eQVzz/h, for the isotope's tabulated quadrupole moment Q (Stone, IAEA, INDC(NDS)-0833, 2021). A site's number counts its element's sites in the structure's order.", "The remaining notes are on the crystal's structure and ground state.", "r²SCAN puts the magnetic metals Cr, Fe and Co too low in energy beside many of their compounds, so one that has been made can seem unstable, most of all where that element is among its competing phases.", "r²SCAN can give a metal moments that are too large, or that the real one lacks, and can choose the wrong order."], "caution": "Some of these results are doubtful; see the notes after them.", "structure": {"cell": {"a": 8.8, "c": 3.055}, "sites": [["Zr", "4g", 0.1743, 0.6743, 0], ["V", "2a", 0, 0, 0], ["Fe", "2c", 0, 0.5, 0.5], ["Fe", "8j", 0.0661, 0.2178, 0.5], ["B", "4g", 0.381, 0.881, 0]], "relaxed_in": "r²SCAN", "starting_structure": "a guess, made by putting other elements into a known structure and scaling its cell"}, "values": {"sites": {"Zr": {"Vzz_1e21_V_per_m2": 5.31, "asymmetry": 0.97, "isotope": "91Zr", "quadrupole_coupling_size_MHz": 22.6, "highest_NQR_line_MHz": 6.01}, "V": {"Vzz_1e21_V_per_m2": -1.19, "asymmetry": 0.09, "isotope": "51V", "quadrupole_coupling_size_MHz": 1.49, "highest_NQR_line_MHz": 0.319}, "Fe1": {"Vzz_1e21_V_per_m2": 2.52, "asymmetry": 0.99}, "Fe2": {"Vzz_1e21_V_per_m2": 1.16, "asymmetry": 0.97}, "B": {"Vzz_1e21_V_per_m2": -0.13, "asymmetry": 0.86, "Vzz_axis": "along c", "isotope": "11B", "quadrupole_coupling_size_MHz": 0.13, "highest_NQR_line_MHz": 0.072}}}, "ground_state": {"method": "r²SCAN", "program": "dft", "energy_above_hull_meV_per_atom": 209, "magnetic_order": "antiferromagnetic"}, "notes_on_the_results": {"notes": ["By Löwdin's projections, B's p orbital along the axis of Vzz holds 0.95 electrons, and the two across it 0.97 each on average. These counts move charge from anions to cations, so they compare only between sites with like neighbours, and to about 0.03 electron. In our tests an imbalance of under 0.2 electron followed the gradient poorly.", "At Zr, V, Fe1 and Fe2, a coarser mesh of k-points may change the gradient by up to a quarter, or by 0.04 × 10²¹ V/m² where it is small.", "The gradients are those of the magnetic state, whose order, uneven filling of the orbitals or slight distortion can give a site a gradient or an asymmetry that the structure's symmetry forbids. Where it makes a site's atoms differ, the largest is given. Vzz runs from −1.15 to +1.16 at Fe2. An NQR line leaves out the hyperfine field of that order, which would split it.", "Where the asymmetry is near 1, Vzz's sign and axis say little."]}, "run_times": {"this_property": ["r²SCAN single point with electric field gradients, 2 runs (20 atoms, spin-polarised): 2.6 min (352 k-points) and 5.8 min (750 k-points) on 16 vCPUs (Intel Xeon).", "r²SCAN single point (20 atoms, 352 k-points, spin-polarised): 3.7 min on 16 vCPUs (Intel Xeon).", "Together these used 3.2 vCPU-hours."]}}